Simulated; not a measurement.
{"formula": "Ti2AlSi3", "space_group": "Amm2", "property": "plasma frequency and Fermi velocity", "method": {"name": "r²SCAN", "program": "The DFT code and BoltzTraP2 26.3.1", "known_error": "In our tests on 28 metals, its plasma frequencies missed the measured ones by 13% in the median and were mostly too high, most of all in the magnets Fe and FeSn, at 1.7 and 2.6 times the measured."}, "notes": ["BoltzTraP2 interpolated the bands from 384 irreducible k-points. The sums over the Fermi surface are at 300 K, without spin–orbit coupling. The plasma frequency is Drude's, unscreened. All electrons are taken to have one mean free path λ, which isn't calculated. Correlations that make electrons heavier are left out."], "structure": {"cell": {"a": 3.594, "b": 3.608, "c": 13.446}, "sites": [["Ti", "2a", 0, 0, 0], ["Ti", "2b", 0.5, 0, 0.1936], ["Al", "2a", 0, 0, 0.3458], ["Si", "2a", 0, 0, 0.6588], ["Si", "2b", 0.5, 0, 0.5362], ["Si", "2b", 0.5, 0, 0.8491]], "relaxed_in": "r²SCAN", "starting_structure": "a calculated one from the Materials Project"}, "values": {"plasma_frequency_eV": 3.29, "rms_fermi_velocity_1e5_m_per_s": 4.31, "resistivity_times_mean_free_path_1e-16_ohm_m2": 22.2, "lowest_plasma_frequency_eV": 2.61, "highest_plasma_frequency_eV": 4.2, "resistivity_times_mean_free_path_along_best_axis_1e-16_ohm_m2": 15.2, "resistivity_times_mean_free_path_along_worst_axis_1e-16_ohm_m2": 30.6}, "ground_state": {"method": "r²SCAN", "program": "dft", "energy_above_hull_meV_per_atom": 7, "magnetic_order": "none"}, "notes_on_the_results": {"notes": ["The plasma frequency is 4.20 eV along b, 2.83 along a and 2.61 along c, with a root mean square of 3.29. On their own k-mesh, these sums have 0.32 states per eV and atom at the Fermi level.", "The resistivity times λ is 15.2 × 10⁻¹⁶ Ω m² along b, 27.0 along a and 30.6 along c, with a harmonic mean of 22.2."]}, "run_times": {"this_property": ["r²SCAN single point with band energies, 3 runs (6 atoms, 512 k-points): from 9 s (bands at 170 k-points) to 29 s (bands at 320 k-points) on 4 vCPUs, summing to 50 s.", "BoltzTraP2, band interpolation and Boltzmann transport, 2 runs (6 atoms, 4 bands): 4 s (170 irreducible k-points) and 4 s (384 irreducible k-points) on 4 vCPUs (AMD EPYC).", "Together these used 3.9 vCPU-minutes."]}}